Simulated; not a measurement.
{"formula": "NaB(OH)4", "space_group": "P2_1/c", "property": "effective masses", "method": {"name": "r²SCAN+rVV10 without spin–orbit coupling or phonons, as the bare bands' conductivity masses, averaged over each edge's carriers at 300 K", "program": "The DFT code and BoltzTraP2 26.3.1", "known_error": "We have no test on bands as narrow as its holes', whose masses depend strongly on the functional, and whose real carriers often hop as small polarons, while in our tests the electrons' masses of 12 semiconductors were 8% off HSE06's."}, "notes": ["A carrier's mass is the harmonic mean over directions.", "The distance to the next band is the least at one k-point, among the states within 0.1 eV of the edge.", "The remaining notes are on the crystal's structure and ground state.", "The gap in r²SCAN+rVV10 is typically 20 to 30% too narrow, by our tests."], "structure": {"cell": {"a": 6.071, "b": 10.297, "c": 5.808, "beta": 112.44}, "sites": [["Na", "4e", 0.2438, 0.0205, 0.2521], ["H", "4e", -0.0255, 0.621, 0.9204], ["H", "4e", 0.1349, 0.6903, 0.4295], ["H", "4e", 0.3872, 0.0919, 0.8506], ["H", "4e", 0.489, 0.7521, 0.3599], ["B", "4e", 0.2763, 0.5918, 0.2244], ["O", "4e", 0.1422, 0.5983, 0.3858], ["O", "4e", 0.1421, 0.6458, 0.9747], ["O", "4e", 0.3323, 0.0457, 0.6909], ["O", "4e", 0.4917, 0.161, 0.1657]], "relaxed_in": "r²SCAN+rVV10", "starting_structure": "a measured one from the Crystallography Open Database"}, "values": {"electron_mass_mₑ": 0.56, "electron_masses_by_direction_mₑ": {"at 5° from [101]": 0.54, "along b": 0.55, "at 8° from [10−1]": 0.58}, "electron_mass_within_layers_mₑ": 0.56, "electron_density_of_states_mass_mₑ": 0.55, "effective_density_of_conduction_states_at_300_K_per_cm3": 1e+19, "conduction_bottom_at": "Γ", "distance_to_the_next_conduction_band_eV": 1.1, "hole_mass_mₑ": 8.7, "hole_masses_by_direction_mₑ": {"at 3° from c": 4.2, "at 3° from the normal to the bc plane": 14, "along b": 30}, "hole_mass_within_layers_mₑ": 6.5, "hole_density_of_states_mass_mₑ": 9.2, "effective_density_of_valence_states_at_300_K_per_cm3": 7e+20, "valence_top_at": "Γ", "distance_to_the_next_valence_band_eV": 0.0}, "ground_state": {"method": "r²SCAN+rVV10", "program": "dft", "energy_above_hull_meV_per_atom": 0, "magnetic_order": "none"}, "notes_on_the_results": {"notes": ["The remaining notes are on the crystal's structure and ground state.", "Its volume ends 6% smaller than in the measured structure from which it began. The calculation leaves out thermal and zero-point expansion."]}, "run_times": {"this_property": ["r²SCAN+rVV10 single point with band energies, 5 runs (40 atoms, 32 k-points): from 9 s (bands at 58 k-points) to 22 s (bands at 320 k-points) on 16 vCPUs (AMD EPYC), summing to 83 s.", "BoltzTraP2, band interpolation and Boltzmann transport (40 atoms, 9 bands, 316 irreducible k-points): 5 s on 4 vCPUs (Intel Xeon).", "Together these used 22 vCPU-minutes."]}}